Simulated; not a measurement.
{"material": "Li2PtIn", "structure_type": "space group F-43m", "space_group": "F-43m (216)", "method": "Plane-wave PAW DFT, on a perfect, fully ordered crystal. r²SCAN, PBEsol and RPBE each relaxed it at 0 K within its space group, and searched its primitive cell for a lower electronic or magnetic state. Each keeps its own lattice. The main method is r²SCAN, whose lattice and moments any further method takes, with no such search. Spin–orbit coupling is left out unless it's named. The linearised Boltzmann equation was solved with harmonic phonons and their couplings from density-functional perturbation theory. It leaves out thermal expansion, anharmonicity, defects, and scattering by other electrons or by spins. A mean resistivity is that of the mean conductivity. A mean free path is the Fermi surface's ρλ over the resistivity, unless it's weighted by the current.", "lab_check": "This method missed its lab check. At room temperature the main method differed from the measured phonon-limited resistivities of 10 compounds by a factor of 1.6 on average (7 too low). Studies of one compound can differ by 70%. It differed from 16 less certain values, most of which include defects' resistance, by a factor of 1.9 on average (15 too low).", "conventional_cell_by_method": {"r²SCAN": {"a_A": 6.3282}, "PBEsol": {"a_A": 6.2933}, "RPBE": {"a_A": 6.4487}}, "primitive_cell_in_r²SCAN": {"vectors_A": [[0.0, 3.1641, 3.1641], [3.1641, 0.0, 3.1641], [3.1641, 3.1641, 0.0]], "fractional_sites": [["Li", 0.0, 0.0, 0.0], ["Li", 0.25, 0.25, 0.25], ["Pt", 0.5, 0.5, 0.5], ["In", 0.75, 0.75, 0.75]]}, "by_method": {"r²SCAN": {"resistivity_uohm_cm": {"295 K": 8.81, "373 K": 11.4, "673 K": 20.9}, "at_295_K": {"mean_free_path_nm": 10.7, "current_weighted_mean_free_path_nm": 11.5}, "on_the_0_K_Fermi_surface": {"electron_phonon_coupling": 0.41, "transport_coupling": 0.412, "log_mean_phonon_meV": 10.2, "squared_plasma_energy_eV2": 51.9}}, "PBEsol": {"resistivity_uohm_cm": {"295 K": 8.67, "373 K": 11.2, "673 K": 20.6}, "at_295_K": {"mean_free_path_nm": 10.7, "current_weighted_mean_free_path_nm": 11.5}, "on_the_0_K_Fermi_surface": {"electron_phonon_coupling": 0.391, "transport_coupling": 0.393, "log_mean_phonon_meV": 9.94, "squared_plasma_energy_eV2": 50.4}}, "RPBE": {"resistivity_uohm_cm": {"295 K": 10.5, "373 K": 13.5, "673 K": 24.9}, "at_295_K": {"mean_free_path_nm": 9.4, "current_weighted_mean_free_path_nm": 10.0}, "on_the_0_K_Fermi_surface": {"electron_phonon_coupling": 0.426, "transport_coupling": 0.43, "log_mean_phonon_meV": 8.95, "squared_plasma_energy_eV2": 45.6}}, "r²SCAN with spin–orbit coupling": {"resistivity_uohm_cm": {"295 K": 9.42, "373 K": 12.1, "673 K": 22.4}, "at_295_K": {"mean_free_path_nm": 10.3, "current_weighted_mean_free_path_nm": 10.9}, "on_the_0_K_Fermi_surface": {"electron_phonon_coupling": 0.407, "transport_coupling": 0.411, "log_mean_phonon_meV": 10.4, "squared_plasma_energy_eV2": 48.6}}}, "mean_resistivity_at_295_K": {"range_across_methods_as_percent_of_their_mean": 20.0, "over_copper's_in_the_same_functional": {"r²SCAN": 5.32, "PBEsol": 5.35, "RPBE": 5.65, "r²SCAN with spin–orbit coupling": 5.68}}, "convergence_in_r²SCAN_at_295_K": {"meshes": {"electrons": [16, 16, 16], "phonons": [4, 4, 4], "scattering": [16, 16, 16]}, "compared_with": "only a scattering mesh of half the divisions", "largest_change_of_the_resistivity_along_an_axis_percent": -0.1}, "run_times": ["r²SCAN relaxation of the crystal, with a search for lower electronic states, in the DFT code (4 atoms): 69 s on 32 vCPUs (Intel Xeon).", "PBEsol relaxation of the crystal, with a search for lower electronic states, in the DFT code (4 atoms): 21 s on 32 vCPUs (AMD EPYC).", "RPBE relaxation of the crystal, with a search for lower electronic states, in the DFT code (4 atoms): 54 s on 32 vCPUs (Intel Xeon).", "r²SCAN phonons and phonon-limited resistivity, in the DFT code, 2 runs (4 atoms): 44 to 58 s each on one H100.", "PBEsol phonons and phonon-limited resistivity, in the DFT code, 2 runs (4 atoms): 33 to 55 s each on one H100.", "RPBE phonons and phonon-limited resistivity, in the DFT code, 2 runs (4 atoms): 45 to 77 s each on one H100.", "r²SCAN with spin–orbit coupling phonons and phonon-limited resistivity, in the DFT code, 2 runs (4 atoms): 101 to 108 s each on one H100."]}